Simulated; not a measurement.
{"formula": "TaIrAl", "space_group": "I4mm", "property": "electric field gradients and quadrupole couplings", "method": {"name": "r²SCAN", "program": "dft", "known_error": "These runs use's own PAW data, which differ from the ground state's."}, "notes": ["The gradients are for atoms at rest. Vzz is the tensor's principal value of largest size. A coupling is the size of eQVzz/h, for the isotope's tabulated quadrupole moment Q (Stone, IAEA, INDC(NDS)-0833, 2021).", "Spin–orbit coupling is left out, which can move the gradients at and beside Ta and Ir. In our tests it moved some heavy elements' by next to nothing, and Bi's in Bi₂Se₃ by over half."], "caution": "Some of these results are doubtful; see the notes after them.", "values": {"sites": {"Ta": {"Vzz_1e21_V_per_m2": 12.0, "asymmetry": 0.0, "isotope": "181Ta", "quadrupole_coupling_size_MHz": 921, "highest_NQR_line_MHz": 197}, "Ir": {"Vzz_1e21_V_per_m2": 2.3, "asymmetry": 0.0, "Vzz_axis": "along c", "isotope": "191Ir", "quadrupole_coupling_size_MHz": 45.5, "highest_NQR_line_MHz": 22.7}, "Al": {"Vzz_1e21_V_per_m2": -1.19, "asymmetry": 0.0, "isotope": "27Al", "quadrupole_coupling_size_MHz": 4.2, "highest_NQR_line_MHz": 1.26}}}, "structure": {"cell": {"a": 2.906, "c": 10.796}, "sites": [["Ta", "2a", 0, 0, 0], ["Ir", "2a", 0, 0, 0.3258], ["Al", "2a", 0, 0, 0.6827]], "relaxed_in": "r²SCAN", "starting_structure": "a calculated one from the Alexandria database"}, "ground_state": {"method": "r²SCAN", "program": "dft", "energy_above_hull_meV_per_atom": 91, "magnetic_order": "none"}, "notes_on_the_results": {"notes": ["By Löwdin's projections in the DFT code, Ir's d orbitals hold 8.05 electrons, and dxy + dx²−y² − (dxz + dyz)/2 − dz² is −0.07, with z along the axis of Vzz. These counts move charge from anions to cations, so they compare only between sites with like neighbours, and to about 0.03 electron. A positive imbalance makes Vzz more positive, but uneven p orbitals, which aren't counted, often outweigh it.", "The gradient at Ir is less sure than the known error says.", "At Ta and Al, a coarser mesh of k-points may change the gradient by up to a quarter, or by 0.04 × 10²¹ V/m² where it is small.", "The remaining notes are on the crystal's structure and ground state.", "Another structure of this formula, one from OQMD in space group P-62m, lies 38 meV per atom below the crystal."]}, "run_times": {"this_property": ["r²SCAN single point with electric field gradients (3 atoms, 21,952 k-points): 3.9 min on 4 vCPUs (Intel Xeon).", "r²SCAN single point with electric field gradients on a coarser k-mesh as a check (3 atoms, 9,000 k-points): 64 s on 4 vCPUs (Intel Xeon).", "r²SCAN single point (3 atoms, 4,608 k-points): 22 s on 4 vCPUs (Intel Xeon).", "Together these used 21 vCPU-minutes."]}}